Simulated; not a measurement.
{"formula": "AgAu(CN)4", "space_group": "P2/c", "property": "Mössbauer parameters", "of": {"nucleus": "197Au"}, "method": {"name": "r²SCAN", "program": "dft", "known_error": "Those of linear gold(I) were 11 to 38% too small, and those of square-planar gold(III) up to 1.9 mm/s off, most of all where the measured one is near zero."}, "notes": ["Spin–orbit coupling is left out, which can move the gradients at and beside Au. In our tests it moved some heavy elements' by next to nothing, and Bi's in Bi₂Se₃ by over half.", "The line was fitted to shifts from −1.47 to +2.45 mm/s, so one outside that range may be further off.", "The remaining notes are on the crystal's structure and ground state.", "The gap in r²SCAN is typically 20 to 30% too narrow, by our tests."], "structure": {"cell": {"a": 6.072, "b": 5.245, "c": 13.075, "beta": 109.3}, "sites": [["Ag", "2e", 0, 0.2645, 0.25], ["Au", "2b", 0.5, 0.5, 0], ["C", "4g", 0.3043, 0.4578, 0.095], ["C", "4g", 0.3368, 0.2043, 0.9109], ["N", "4g", 0.1916, 0.4282, 0.1498], ["N", "4g", 0.2477, 0.0266, 0.8628]], "relaxed_in": "r²SCAN", "starting_structure": "a calculated one from the Materials Cloud three-dimensional crystals database, as copied in the data set Massive Atomic Diversity"}, "values": {"sites": {"Au": {"isomer_shift_mm_per_s": null, "quadrupole_splitting_mm_per_s": 6.77, "Vzz_1e21_V_per_m2": 63.8, "asymmetry": 0.02, "Vzz_axis": "at 90° to its shortest bond (to C)"}}}, "ground_state": {"method": "r²SCAN", "program": "dft", "energy_above_hull_meV_per_atom": 586, "magnetic_order": "none"}, "notes_on_the_results": {"notes": ["The parameters are for atoms at rest. Velocities are for the γ ray of 77.3 keV. The splitting has the sign of eQVzz, for the ground level's tabulated quadrupole moment Q of +547 mb (Stone, IAEA, INDC(NDS)-0833, 2021).", "At Au the isomer shift comes out as +3.97 mm/s.", "By Löwdin's projections in the DFT code, Au's d orbitals hold 9.08 electrons, and dxy + dx²−y² − (dxz + dyz)/2 − dz² is −0.59, with z along the axis of Vzz. These counts move charge from anions to cations, so they compare only between sites with like neighbours, and to about 0.03 electron. A positive imbalance makes Vzz more positive, but uneven p orbitals, which aren't counted, often outweigh it.", "The isomer shift is against a source in Pt, from the density at the nucleus by a straight line that is fitted to the measured shifts of 12 sites. It misses those by nearly a fifth of their range, so the shift isn't given as a value."]}, "run_times": {"this_property": ["r²SCAN single point with electric field gradients (20 atoms, 100 k-points): 30 s on 4 vCPUs (Intel Xeon).", "r²SCAN single point (20 atoms, 100 k-points): 10 s on 16 vCPUs (AMD EPYC).", "Together these used 4.7 vCPU-minutes."]}}